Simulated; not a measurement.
{"formula": "Tc", "space_group": "P6_3/mmc", "property": "the elastic constants, and the bulk, shear and Young's moduli", "method": {"name": "small strains, starting from the crystal as relaxed in AM05", "program": "VASP 6.6.1", "run_in": "AM05", "as_run": ["VASP strained the relaxed crystal, in AM05."], "in_general": "The cell is strained slightly along each independent direction, its atoms are relaxed, and the elastic constants are read from the stresses, in the ground state's own method and magnetic order. The moduli are Hill's means for a dense polycrystal at 0 K. They say how a perfect crystal gives at first, and nothing of when it yields or breaks. Our DFT code, VASP or ABINIT gives the forces and stresses, and our own scripts fit the constants to them. Outside our DFT code they also relax the atoms, and they correct VASP's stress for its cutoff."}, "notes": ["VASP strained the relaxed crystal, in AM05."], "values": {"bulk_modulus_in_GPa": 329, "shear_modulus_in_GPa": 151, "Young's_modulus_in_GPa": 394}, "structure": {"cell": {"a": 2.718, "c": 4.354}, "sites": [["Tc", "2c", "1/3", "2/3", 0.25]], "relaxed_in": "AM05", "starting_structure": "a measured one from the Crystallography Open Database"}, "notes_on_the_results": {"notes": ["Elastic constants in GPa (atoms relaxed under strains of about 2%, x along a and y in the plane of a and b): C₁₁ = 536, C₁₂ = 252, C₁₃ = 196, C₃₃ = 600, C₄₄ = 140.", "A polycrystal, by Hill's mean: bulk modulus 329 GPa, shear modulus 151 GPa, Young's modulus 394 GPa, Poisson's ratio 0.30."]}, "run_times": {"this_calculation": ["The learned potential PET-OMat, finite-difference Hessian to precondition DFT's relaxation, 4 runs (2 atoms): 1 to 9 s each on 4 vCPUs (AMD EPYC), summing to 19 s.", "VASP, AM05 relaxation in a fixed cell for the elastic constants, 4 runs (2 atoms, 17,100 k-points): from 53 s (1 step) to 27 min (9 steps) on 16 vCPUs (AMD EPYC), summing to 44 min.", "Together these used 12 vCPU-hours."]}}